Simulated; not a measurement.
{"formula": "Ga7Al5", "space_group": "C2/m", "property": "electric field gradients and quadrupole couplings", "method": {"name": "r²SCAN", "program": "dft", "known_error": "In our tests on 74 crystals, 83 quadrupole couplings of various elements lay typically 10% from the measured ones, and within 25% four times in five, though small ones can be far off."}, "notes": ["The gradients are for atoms at rest. Vzz is the tensor's principal value of largest size. A coupling is the size of eQVzz/h, for the isotope's tabulated quadrupole moment Q (Stone, IAEA, INDC(NDS)-0833, 2021). A site's number counts its element's sites in the structure's order."], "caution": "Some of these results are doubtful; see the notes after them.", "values": {"sites": {"Ga1": {"Vzz_1e21_V_per_m2": -3.07, "asymmetry": 0.25, "isotope": "69Ga", "quadrupole_coupling_size_MHz": 12.7, "highest_NQR_line_MHz": 6.41}, "Ga2": {"Vzz_1e21_V_per_m2": -1.45, "asymmetry": 1.0, "isotope": "69Ga", "quadrupole_coupling_size_MHz": 6.0, "highest_NQR_line_MHz": 3.46}, "Ga3": {"Vzz_1e21_V_per_m2": -1.14, "asymmetry": 0.7, "isotope": "69Ga", "quadrupole_coupling_size_MHz": 4.72, "highest_NQR_line_MHz": 2.55}, "Ga4": {"Vzz_1e21_V_per_m2": -2.63, "asymmetry": 0.34, "isotope": "69Ga", "quadrupole_coupling_size_MHz": 10.9, "highest_NQR_line_MHz": 5.55}, "Al1": {"Vzz_1e21_V_per_m2": 0.97, "asymmetry": 0.06, "Vzz_axis": "at 72° to its shortest bond (to Ga)", "isotope": "27Al", "quadrupole_coupling_size_MHz": 3.45, "highest_NQR_line_MHz": 1.04}, "Al2": {"Vzz_1e21_V_per_m2": 0.51, "asymmetry": 0.2, "Vzz_axis": "at 42° to its shortest bond (to Ga)", "isotope": "27Al", "quadrupole_coupling_size_MHz": 1.81, "highest_NQR_line_MHz": 0.538}, "Al3": {"Vzz_1e21_V_per_m2": 0.45, "asymmetry": 0.02, "Vzz_axis": "towards a neighbouring Ga", "isotope": "27Al", "quadrupole_coupling_size_MHz": 1.61, "highest_NQR_line_MHz": 0.483}}}, "structure": {"cell": {"a": 14.628, "b": 2.92, "c": 10.545, "beta": 116.11}, "sites": [["Ga", "2a", 0, 0, 0], ["Ga", "4i", 0.1405, 0, 0.7575], ["Ga", "4i", 0.167, 0, 0.5084], ["Ga", "4i", 0.4704, 0, 0.7487], ["Al", "2d", 0, 0.5, 0.5], ["Al", "4i", 0.1924, 0, 0.2513], ["Al", "4i", 0.3325, 0, 0.9955]], "relaxed_in": "r²SCAN", "starting_structure": "a calculated one from the Alexandria database"}, "ground_state": {"method": "r²SCAN", "program": "dft", "energy_above_hull_meV_per_atom": 113, "magnetic_order": "none"}, "notes_on_the_results": {"notes": ["By Löwdin's projections, Al1's p orbital along the axis of Vzz holds 0.57 electrons, and the two across it 0.62 each on average; Al2's p orbital along the axis of Vzz holds 0.61 electrons, and the two across it 0.65 each on average; Al3's p orbital along the axis of Vzz holds 0.61 electrons, and the two across it 0.64 each on average. These counts move charge from anions to cations, so they compare only between sites with like neighbours, and to about 0.03 electron. In our tests an imbalance of under 0.2 electron followed the gradient poorly.", "At Ga1, Ga2, Ga3 and Ga4, a coarser mesh of k-points may change the gradient by up to a quarter, or by 0.04 × 10²¹ V/m² where it is small.", "Where the asymmetry is near 1, Vzz's sign and axis say little."]}, "run_times": {"this_property": ["r²SCAN single point with electric field gradients, 2 runs (12 atoms): 10 s (432 k-points) and 17 s (960 k-points) on 16 vCPUs (AMD EPYC).", "r²SCAN single point (12 atoms, 432 k-points): 14 s on 16 vCPUs (AMD EPYC).", "Together these used 11 vCPU-minutes."]}}